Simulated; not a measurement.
{"series": "Capture at the levels of Sc_Si–v_C in 4H-SiC", "what_changes": "the charge", "about": "These values are gathered from the members' own records, and the series may have further members that aren't given here. A pair of members is compared in the methods that have both. The methods disagree on it if two put it in opposite orders, each by more than any stated margin, and it's otherwise too close to tell if one is within that margin. Signs are counted likewise. A percentage is null where the mean size is within the margin. Agreement between methods doesn't show that they're right.", "quantities": [{"quantity": "the level above the valence band, in eV", "methods_and_checks": ["DFT, in supercells of 120 to 224 sites, with the screened hybrid HSE06, r²SCAN with 1/ε∞ of exact exchange (DD-r²SCAN), the middle-range hybrid HISS and plain r²SCAN. Each has its own band edges and its own curves, along the line between the two charges' minima. A small v is a vacancy. HSE06's levels passed their lab check, missing 55 measured ones, mostly in Si, Ge and GaN, by 0.13 eV on average (10% of the gap), while HISS's and r²SCAN's failed it. HSE06's differences within a host missed by 0.14 eV, nearly their own mean size, its only three in oxides were about 0.4 eV too shallow, and no gate oxide or silicon nitride was checked."], "members": [{"member": "(+1/0)", "note": "It lies on the hexagonal site of C and the quasi-cubic site of Si.", "HSE06": 1.54, "DD-r²SCAN": 1.63, "HISS": 1.84, "r²SCAN": 1.14}, {"member": "(0/-1)", "note": "It lies on the hexagonal site of C and the quasi-cubic site of Si. Its own record has further notes.", "HSE06": 2.03, "DD-r²SCAN": 2.24, "HISS": 2.4, "r²SCAN": 1.7}, {"member": "(-1/-2)", "note": "It lies on the hexagonal site of C and the quasi-cubic site of Si. Its own record has further notes.", "HSE06": 2.7, "DD-r²SCAN": 2.78, "HISS": 2.99, "r²SCAN": 2.28}], "agreement": {"margin": 0.03, "all methods": {"on_each_member's_sign": {"agree": 3, "disagree": 0}, "on_each_pair's_order": {"agree": 3, "disagree": 0}}, "DD-r²SCAN against HSE06": {"on_each_member's_sign": {"agree": 3, "disagree": 0}, "on_each_pair's_order": {"agree": 3, "disagree": 0}, "mean_difference": 0.127, "mean_absolute_difference_as_percent_of_the_mean_size": 6.1, "mean_absolute_difference_in_changes_between_members_as_percent_of_their_mean_size": 11.2}, "HISS against HSE06": {"on_each_member's_sign": {"agree": 3, "disagree": 0}, "on_each_pair's_order": {"agree": 3, "disagree": 0}, "mean_difference": 0.32, "mean_absolute_difference_as_percent_of_the_mean_size": 15.3, "mean_absolute_difference_in_changes_between_members_as_percent_of_their_mean_size": 6.9}, "r²SCAN against HSE06": {"on_each_member's_sign": {"agree": 3, "disagree": 0}, "on_each_pair's_order": {"agree": 3, "disagree": 0}, "mean_difference": -0.383, "mean_absolute_difference_as_percent_of_the_mean_size": 18.3, "mean_absolute_difference_in_changes_between_members_as_percent_of_their_mean_size": 7.8}}}, {"quantity": "the mean of the two charges' relaxation energies, in eV", "methods_and_checks": ["DFT, in supercells of 120 to 224 sites, with the screened hybrid HSE06, r²SCAN with 1/ε∞ of exact exchange (DD-r²SCAN), the middle-range hybrid HISS and plain r²SCAN. Each has its own band edges and its own curves, along the line between the two charges' minima. A small v is a vacancy. These missed their lab check: 20 in HSE06, mostly in GaN, were too large by 0.17 eV on average (53% of their mean), as an offset and not a factor, though changes within a host were good to 28%."], "members": [{"member": "(+1/0)", "note": "It lies on the hexagonal site of C and the quasi-cubic site of Si.", "HSE06": 0.48, "DD-r²SCAN": 0.49, "HISS": 0.54, "r²SCAN": 0.44}, {"member": "(0/-1)", "note": "It lies on the hexagonal site of C and the quasi-cubic site of Si. Its own record has further notes.", "HSE06": 0.42, "DD-r²SCAN": 0.43, "HISS": 0.47, "r²SCAN": 0.4}, {"member": "(-1/-2)", "note": "It lies on the hexagonal site of C and the quasi-cubic site of Si. Its own record has further notes.", "HSE06": 0.49, "DD-r²SCAN": 0.49, "HISS": 0.54, "r²SCAN": 0.45}], "agreement": {"margin": 0.03, "all methods": {"on_each_member's_sign": {"agree": 3, "disagree": 0}, "on_each_pair's_order": {"agree": 2, "disagree": 0}}, "DD-r²SCAN against HSE06": {"on_each_member's_sign": {"agree": 3, "disagree": 0}, "on_each_pair's_order": {"agree": 2, "disagree": 0}, "mean_difference": 0.00667, "mean_absolute_difference_as_percent_of_the_mean_size": 1.4, "mean_absolute_difference_in_changes_between_members_as_percent_of_their_mean_size": 14.3}, "HISS against HSE06": {"on_each_member's_sign": {"agree": 3, "disagree": 0}, "on_each_pair's_order": {"agree": 2, "disagree": 0}, "mean_difference": 0.0533, "mean_absolute_difference_as_percent_of_the_mean_size": 11.5, "mean_absolute_difference_in_changes_between_members_as_percent_of_their_mean_size": 14.3}, "r²SCAN against HSE06": {"on_each_member's_sign": {"agree": 3, "disagree": 0}, "on_each_pair's_order": {"agree": 2, "disagree": 0}, "mean_difference": -0.0333, "mean_absolute_difference_as_percent_of_the_mean_size": 7.2, "mean_absolute_difference_in_changes_between_members_as_percent_of_their_mean_size": 28.6}}}, {"quantity": "the classical barrier to capturing an electron, in eV, where the level is in the gap and the curves give one under 2.5", "methods_and_checks": ["DFT, in supercells of 120 to 224 sites, with the screened hybrid HSE06, r²SCAN with 1/ε∞ of exact exchange (DD-r²SCAN), the middle-range hybrid HISS and plain r²SCAN. Each has its own band edges and its own curves, along the line between the two charges' minima. A small v is a vacancy. These missed their lab check: half of 16 in HSE06 were 0.12 to 2.3 eV where the measured activation energy is under 0.09, so a high one doesn't show that the real capture is slow."], "members": [{"member": "(+1/0)", "note": "It lies on the hexagonal site of C and the quasi-cubic site of Si. HSE06's, DD-r²SCAN's, HISS's and r²SCAN's rest on an extended curve."}, {"member": "(0/-1)", "note": "It lies on the hexagonal site of C and the quasi-cubic site of Si. Its own record has further notes. r²SCAN's rests on an extended curve."}, {"member": "(-1/-2)", "note": "It lies on the hexagonal site of C and the quasi-cubic site of Si. Its own record has further notes.", "HSE06": 0.0, "DD-r²SCAN": 0.02, "HISS": 0.01, "r²SCAN": 0.01}]}, {"quantity": "the classical barrier to capturing a hole, in eV, where the level is in the gap and the curves give one under 2.5", "methods_and_checks": ["DFT, in supercells of 120 to 224 sites, with the screened hybrid HSE06, r²SCAN with 1/ε∞ of exact exchange (DD-r²SCAN), the middle-range hybrid HISS and plain r²SCAN. Each has its own band edges and its own curves, along the line between the two charges' minima. A small v is a vacancy. These missed their lab check: half of 16 in HSE06 were 0.12 to 2.3 eV where the measured activation energy is under 0.09, so a high one doesn't show that the real capture is slow."], "members": [{"member": "(+1/0)", "note": "It lies on the hexagonal site of C and the quasi-cubic site of Si."}, {"member": "(0/-1)", "note": "It lies on the hexagonal site of C and the quasi-cubic site of Si. Its own record has further notes. r²SCAN's rests on an extended curve."}, {"member": "(-1/-2)", "note": "It lies on the hexagonal site of C and the quasi-cubic site of Si. Its own record has further notes. HSE06's is not found, as too few points count."}]}]}